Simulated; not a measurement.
{"material": "amorphous Si₈₄H₈N₈ at 2.337 g/cm³", "nominal_atomic_percent": {"H": 8.0, "N": 8.0, "Si": 84.0}, "how_its_cells_were_made": "Learned potentials (NEPs) cooled 6 melts of about 106 atoms (starting temperature 2300 to 3200 K) at 5 to 28 K/ps, at the stated density. Of several coolings of each, the amorphous one of lowest energy was annealed by the learned potential PET-MAD. The amorphous ones were 4 from NEP89 and 2 from the NEP fitted to PBEsol. VASP, in r²SCAN+rVV10 without spin, then relaxed each glass's atoms at 0 K. Springs hindered gas molecules from forming while it was hot. The density is an input. So fast a quench leaves far more dangling bonds than a real film has, and the composition may really crystallise or unmix.", "cells": 6, "density": {"method": "It's an input.", "g_per_cm3": 2.34}, "pressure": {"method": "The static pressure at that density, in r²SCAN+rVV10 by our DFT code.", "known_error": "It was within 1.5 GPa of VASP's in 19 films. It depends on the quench, and isn't a prediction of a deposited film's stress.", "gpa": 0.5}, "thermal_conductivity": {"method": "Calculated by the harmonic theory of Allen and Feldman, in r²SCAN+rVV10 without spin, by our plane-wave PAW DFT code. That relaxed each cell's atoms again at its volume, to 0.003 eV/Å, and found its force constants by perturbation theory, at 500 eV and the k-point (¼, ¼, ¼). They were interpolated to 4×4×4 wavevectors, with the long-ranged forces of the Born charges. Those forces are left out in cells 2, 3, 4, 5 and 6, where the filled and empty levels at that k-point, which may be a defect's, lie within 0.5 eV, and the levels there are smeared by 0.05 eV. A mode's diffusivity sums its couplings to the others by the heat flux, and we gave that sum's delta function a Gaussian's standard deviation of 1.1 to 1.2 meV, which is four spacings of the lower half of the modes. The modes have Bose–Einstein statistics, and the structure is frozen at every temperature. Anharmonicity, the long free paths of sound waves, any electrons' heat and a film's interfaces are left out.", "known_error": "It failed its check, and can read far too low. For 17 films of silicon nitride, silicon and carbon at room temperature, it gave a median 0.7 of the measured value, and 0.4 to 1.0 for eight in ten. It told them apart no better than one constant does. Hydrogenated silicon came out at a third of the measured value, and a bulk diamond-like carbon at under a tenth. Three carbon films read 0.8 to 1.5 at room temperature, and 0.4 to 0.9 at 100 K.", "numerical_tests": "In tests on ten networks' cells, more k-points moved the value at 300 K by 1% or less, and the Born charges' forces by up to 3%. Twice the atoms raised silicon's by 11%. VASP's force constants, with our own sum, agreed within about 1% in one cell.", "cautions": ["Some of these results are doubtful; see the notes after them."], "at_300_k_w_per_m_k": 0.724, "its_standard_error_over_the_cells": 0.009, "by_cell_at_300_k_w_per_m_k": {"1": 0.736, "2": 0.694, "3": 0.715, "4": 0.727, "5": 0.714, "6": 0.759}, "thermal_diffusivity_at_300_k_mm2_per_s": 0.413, "by_temperature_w_per_m_k": {"100 K": 0.434, "150 K": 0.57, "200 K": 0.648, "250 K": 0.695, "300 K": 0.724, "400 K": 0.757, "500 K": 0.773, "600 K": 0.782}, "notes_on_the_results": {"cautions": ["In cells 1, 3, 4, 5 and 6, halving or doubling the Gaussian changes the value at 300 K by 10 to 12%.", "In every cell, halving or doubling the Gaussian changes the value at 100 K by 16 to 20%."]}}, "minimum_thermal_conductivity": {"method": "Cahill and Pohl's formula, for comparison, with the speeds of sound from Voigt's averages of VASP's r²SCAN+rVV10 elastic constants. For those a learned potential proposed how the ions follow a strain.", "known_error": "For 17 films, the value at 300 K was a median 0.75 of the measured one, and 0.55 to 1.5 for eight in ten. It told them apart no better than one constant does.", "longitudinal_and_transverse_speeds_km_per_s": [7.74, 4.49], "at_300_k_w_per_m_k": 1.1, "at_high_temperature_w_per_m_k": 1.4}, "thermodynamics": {"method": "Our harmonic sums over the same r²SCAN+rVV10 modes of our DFT code, at constant volume.", "known_error": "They weren't checked against measurements. They leave out anharmonicity, expansion, the glass transition and the configurational entropy.", "heat_capacity_j_per_g_k": {"100 K": 0.29, "150 K": 0.46, "200 K": 0.59, "250 K": 0.683, "300 K": 0.749, "400 K": 0.833, "500 K": 0.881, "600 K": 0.911}, "vibrational_entropy_at_300_k_j_per_k_and_mole_of_atoms": 18.3, "zero_point_energy_mev_per_atom": 76.1}, "vibrations": {"method": "Our sums over the same harmonic r²SCAN+rVV10 modes and Allen–Feldman diffusivities of our DFT code, with the cells pooled. A participation ratio is 1 where all atoms share a mode's energy equally.", "known_error": "They weren't checked against measurements. In four cells of various glasses, VASP's wavenumbers agreed within about 5 cm⁻¹ (root mean square). So small a cell describes the lowest band poorly, and overstates a localised mode's participation ratio.", "columns": ["per cent of the modes", "their mean diffusivity in mm²/s", "per cent of the conductivity at 300 K", "their mean participation ratio at Γ", "per cent of the infrared intensity at Γ, by the Born charges of cell 1"], "by_wavenumber_per_cm": {"0 to 100": [3.9, 1.557, 19.7, 0.43, 0.2], "100 to 200": [23.4, 0.57, 41.4, 0.5, 2.4], "200 to 300": [12.7, 0.517, 18.9, 0.45, 3.1], "300 to 400": [16.2, 0.3, 12.6, 0.41, 4.9], "400 to 500": [21.6, 0.13, 6.4, 0.32, 6.3], "500 to 600": [9.7, 0.044, 0.8, 0.14, 6.6], "600 to 700": [2.9, 0.014, 0.1, 0.03, 3.5], "700 to 800": [2.2, 0.007, 0.0, 0.03, 14.7], "800 to 900": [3.2, 0.011, 0.0, 0.04, 30.0], "900 to 1000": [1.3, 0.006, 0.0, 0.03, 6.8], "1000 to 1100": [0.1, 0.0, 0.0, 0.02, 0.0], "1100 to 1200": [0.1, 0.0, 0.0, 0.02, 0.0], "1700 to 1800": [0.1, 0.0, 0.0, 0.01, 0.0], "1800 to 1900": [0.1, 0.02, 0.0, 0.01, 16.1], "1900 to 2000": [0.2, 0.0, 0.0, 0.01, 0.0], "2000 to 2100": [0.8, 0.0, 0.0, 0.01, 1.3], "2100 to 2200": [1.3, 0.001, 0.0, 0.01, 4.1], "2200 to 2300": [0.2, 0.0, 0.0, 0.01, 0.0], "2300 to 2400": [0.1, 0.0, 0.0, 0.01, 0.0]}}, "run_times": ["r²SCAN+rVV10 relaxation, perturbation theory with a field and Allen–Feldman sums in our DFT code (103 atoms): 846 s on 16 vCPUs (AMD EPYC).", "r²SCAN+rVV10 relaxation, perturbation theory and Allen–Feldman sums in our DFT code, 5 runs (103 to 109 atoms): 737 to 2,004 s each on 16 vCPUs (AMD EPYC)."]}